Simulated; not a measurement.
{"formula": "C4H6N2OS", "space_group": "P2_12_12_1", "property": "relaxed structure and formation energy", "method": {"name": "r²SCAN+rVV10", "program": "dft", "known_error": "On molecular and organic crystals with hydrogen in our tests, none with a Hubbard U, it put 14 formation energies 0.1 eV per atom below their measured enthalpies, and made volumes 5% too small, on average. Its competing phases and elements may have used any of our builds. Put on one zero, their energies agreed within 0.13 meV per atom in nine of ten, but about one magnetic run in fifty ended in another state."}, "notes": ["The hull is built from a list of measured and predicted phases of these elements, in the same method. Most of those were relaxed by a learned potential and then loosely by DFT, which in a few left the potential's cell as it was.", "The formation energy leaves out zero-point energy, which matters with so much hydrogen, and in our tests those of compounds rich in N–H bonds lay 0.06 to 0.19 eV per atom below their measured enthalpies.", "The cohesive energy is relative to free atoms, and not to free molecules.", "An organic compound can lie far above the hull and still keep, since its bonds change only over high barriers.", "The groups are judged by their atoms' distances, and leave out bonds to metals.", "A label such as C1 counts that element's sites, in the structure's order.", "The formation energy is relative to graphite, H₂ molecules, O₂ molecules, N₂ molecules and orthorhombic S₈.", "Our list of phases has no other structure of this formula, so none was compared.", "In a crystal of molecules, the gap in r²SCAN+rVV10 was typically 35 to 45% narrower than by G₀W₀ in our tests."], "structure": {"cell": {"a": 6.5, "b": 8.799, "c": 9.662}, "sites": [["C", "4a", 0.0604, 0.1552, 0.3701], ["C", "4a", 0.0883, 0.1634, 0.511], ["C", "4a", 0.1635, 0.5795, 0.6407], ["C", "4a", 0.2221, 0.0185, 0.9375], ["H", "4a", 0.0416, 0.7159, 0.1986], ["H", "4a", 0.0194, 0.2393, 0.5853], ["H", "4a", 0.1195, 0.5209, 0.7356], ["H", "4a", 0.219, 0.4989, 0.5634], ["H", "4a", 0.2075, 1.0029, 0.2225], ["H", "4a", 0.2192, 0.3347, 0.1599], ["O", "4a", 0.1347, 0.2826, 0.8246], ["N", "4a", 0.1826, 0.0388, 0.3247], ["N", "4a", 0.224, 0.0529, 0.5524], ["S", "4a", 0.0533, 0.1767, 0.9328]], "relaxed_in": "r²SCAN+rVV10", "before_relaxation": {"source": "a measured one from the Crystallography Open Database", "space_group": "P2_12_12_1", "cell": {"a": 6.73, "b": 9.067, "c": 9.815}, "sites": [["C", "4a", 0.0663, 0.1451, 0.3612], ["C", "4a", 0.0935, 0.1536, 0.498], ["C", "4a", 0.154, 0.5773, 0.6394], ["C", "4a", 0.2215, 0.0212, 0.928], ["H", "4a", 0.0124, 0.6987, 0.2036], ["H", "4a", 0.037, 0.2205, 0.5633], ["H", "4a", 0.1143, 0.5225, 0.7186], ["H", "4a", 0.2047, 0.5108, 0.5717], ["H", "4a", 0.2079, 0.9869, 0.2434], ["H", "4a", 0.2446, 0.3532, 0.164], ["O", "4a", 0.1277, 0.2746, 0.8167], ["N", "4a", 0.1857, 0.0334, 0.3182], ["N", "4a", 0.2262, 0.0474, 0.5405], ["S", "4a", 0.056, 0.1731, 0.9255]]}}, "values": {"formation_energy_eV_per_atom": -0.136, "energy_above_hull_meV_per_atom": 268, "cohesive_energy_eV_per_atom": 4.45, "band_gap_eV": 3.99, "gap_is_direct": false, "least_direct_gap_eV": 4.02, "density_g_per_cm3": 1.56, "volume_Å3_per_atom": 9.87, "magnetic_order": "none", "covalent_groups_of_non_metals_per_formula_unit": {"C4H6N2OS": 1}, "dimensions_of_bonding": 0, "is_polar": false, "nearest_neighbours_Å": {"H–N": 1.05, "C–H": 1.08, "C–N": 1.32, "O–S": 1.5}, "neighbours": {"C1 and C2": "1 H at 1.08 Å, 1 N at 1.37 Å and 1 C at 1.37 Å (N–C–C 106 to 110°)", "C3": "3 H at 1.09 Å and 1 S at 1.79 Å", "C4": "2 N at 1.32 and 1.35 Å (112° apart) and 1 S at 1.77 Å", "H1, H2, H3, H4 and H6": "1 C at 1.08 to 1.09 Å", "H5": "1 N at 1.05 Å, facing 1 N at 1.77 Å (N–H···N 174°)", "O": "1 S at 1.50 Å", "N1": "1 H at 1.05 Å and 2 C at 1.35 and 1.37 Å (C–N–C 107°)", "N2": "2 C at 1.32 and 1.37 Å (105° apart)", "S": "1 O at 1.50 Å and 2 C at 1.77 and 1.79 Å"}, "lowest_mixture_of_other_formulas": [{"formula": "NH4CH2O2N", "space_group": "Ibam", "share_of_atoms": 0.393, "formation_energy_eV_per_atom": -0.731, "structure_is_from": "the Materials Project"}, {"formula": "C", "share_of_atoms": 0.238}, {"formula": "(NH4)2S5", "space_group": "P2_1/c", "share_of_atoms": 0.179, "formation_energy_eV_per_atom": -0.3, "structure_is_from": "the Materials Project"}, {"formula": "(NH4)2S", "space_group": "Fm-3m", "share_of_atoms": 0.131, "formation_energy_eV_per_atom": -0.377, "structure_is_from": "OQMD"}, {"formula": "C3H6N6", "space_group": "P2_1/c", "share_of_atoms": 0.059, "formation_energy_eV_per_atom": -0.23}], "energy_above_that_mixture_meV_per_atom": 268}, "measured": ["Measured at 293 K: a = 6.730 Å, b = 9.067 Å and c = 9.815 Å (Seenivasaperumal et al., Chemical Communications, 2007; COD 7101923). The relaxed volume is 7.7% smaller. In the measured cell, the relaxed fractional coordinates put every atom but H within 0.16 Å of its measured place, and every H within 0.30 Å. A measured place of H is often rough, above all where it was found with X-rays, which hardly see H and put it too near the atom that it is bonded to.", "Measured: volume 10.69 Å³/atom (293 K, diffraction)."], "notes_on_the_results": {"notes": ["DFT reaches this structure both by itself and after a learned potential has taken the relaxation's first steps. No distortion of lower symmetry was looked for, except any that an order of spins or orbitals brings, so the crystal may be unstable against one.", "Its volume ends 8% smaller than in the measured structure from which it began. The calculation leaves out thermal and zero-point expansion.", "The strongest bonds, judged by their lengths, form separate C₄H₆ON₂S groups, and the shortest contact between those is H–N at 1.77 Å. Between atoms other than H it is N–N at 2.82 Å.", "The relaxed crystal is itself among the listed phases, and the Materials Project or the COD lists a sample in its space group.", "No moments survive from a start with parallel spins.", "The band gap is indirect, from a point near k = (0.27, 0, 0) to Γ. At their nearest, the two edges' k-points lie 0.26 Å⁻¹ apart. The least direct gap lies at Γ. Here k is in the reciprocal axes of the conventional cell."]}, "run_times": {"relaxation_and_ground_state": ["The learned potential PET-MAD, first guess at the structure, which DFT may not use (56 atoms): 26 s on 4 vCPUs (AMD EPYC).", "r²SCAN+rVV10 single point, 2 runs (56 atoms, 16 k-points, spin-polarised): 13 to 18 s each on 16 vCPUs.", "r²SCAN+rVV10 relaxation, 5 runs (56 atoms): from 14 s (24 k-points, 2 steps) to 57 s (16 k-points, 16 steps) on 16 vCPUs (AMD EPYC), summing to 2.4 min.", "r²SCAN+rVV10 single point with band energies, 2 runs (56 atoms, 24 k-points): 14 s (bands at 11 k-points) and 25 s (bands at 58 k-points) on 16 vCPUs (AMD EPYC).", "Together these used 59 vCPU-minutes."]}}